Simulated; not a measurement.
{"material": "Zn0.67Mg0.33O with Zr on 2.08% of the cation sites and compensating vacancies on 2.08% of the cation sites, stress-free", "series": ["Zn0.67Mg0.33O with 1 X on cation sites and 1 cation vacancy, in a cell of 48 formula units, stress-free: the element X changes", "Zn0.67Mg0.33O with n Zr on cation sites and n cation vacancies, in a cell of 48 formula units, stress-free: the number n changes"], "method": "Plane-wave PAW DFT in our DFT code, with static nuclei, in a neutral periodic cell of 48 formula units, Zn30Mg16ZrO48. Structures were searched with the learned potential PET-MAD, which also proposed the steps, and relaxed on r²SCAN+rVV10's forces at the k-point (¼, ¼, ¼). Values in r²SCAN, PBEsol and LDA are each relaxed again in that functional, on its own lattice, and HSE06's are single points on the r²SCAN+rVV10 structures. Energies, gaps and charges are taken on four k-points that include Γ, after a search for lower electronic states, which also tries spin in the main method, and in the others if the gap is narrow. A gap is between the last filled and the first empty level there, a defect's included. The smooth cutoff is centred at 570 eV, or 510 eV in HSE06. The cell's size and c/a are free, and it keeps its hexagonal or cubic shape. The cations are in one fixed quasi-random arrangement. Coordinations are Hoppe's effective ones, with their weighted bond lengths. PET-MAD tried each compensating vacancy or guest anion on each site in turn, separately in each stress-free phase. The layered structure is the wurtzite's own cell, relaxed with each column's mean buckling held at zero, so it needn't be a minimum. Rock salt and zinc blende have a quasi-random arrangement of their own. Two cells' levels are lined up by the mean electrostatic potential at their O atoms. There is no vibrational, surface or interface energy.", "known_errors": ["The checks against measurements give mean differences, for r²SCAN+rVV10 unless another method is named. Our marks were set beforehand. A value's is in brackets, and changes between compositions or stresses have to be within 50% of their size, with 80% going the right way.", "The lattice constant a, against AlScN and GaScN films: 0.8% off on 13 values (mark 1%); the changes are 31% off; 9 of 9 go the right way. This met our marks.", "The ratio c/a, against AlScN, AlBN, GaScN and ZnMgO films: 0.9% off on 20 values (mark 1.5%); the changes are 33% off; 12 of 12 go the right way. This met our marks.", "The HSE06 gap, against AlScN, AlBN, AlYN and ZnMgO films: 12% off on 13 values (mark 10%); the changes are 39% off; 7 of 8 go the right way. This missed our marks.", "The dopant's share past which rock salt is lower than wurtzite, against where it first appears in films: 33% off on 4 values (mark 25%). This missed our marks. It's 49% against 35 to 40% in AlScN, 37% against 58% in ZnMgO, and 19% against 30% in AlCrN.", "Other dopants weren't checked, nor the effects of vacancies or strain.", "VASP's r²SCAN+rVV10 differs by 1% on 7 energies (of 339 meV per formula unit on average).", "In undoped crystals, on 33 energies (of 350 meV per formula unit on average), the differences from the RPA are 3% for r²SCAN+rVV10, 5% for r²SCAN, 9% for PBEsol, 6% for LDA and 4% for HSE06.", "A doped cell's stress-free phases are searched twice, the second time harder. So a lower form may remain.", "Another quasi-random arrangement of the dopants changed 36 energies between phases by 5% on average, and 27 meV per formula unit at most."], "energy_over_the_wurtzite_phase_meV_per_formula_unit": {"layered hexagonal (held flat)": {"r²SCAN+rVV10": 18.3, "r²SCAN": 28.3, "PBEsol": 29.7, "LDA": 25.1, "HSE06": 38.9, "methods_agree_on_the_sign": "yes"}, "rock salt": {"r²SCAN+rVV10": -17.4, "r²SCAN": 30.4, "PBEsol": 37.9, "LDA": 14.0, "HSE06": 79.1, "methods_agree_on_the_sign": "no"}, "zinc blende": {"r²SCAN+rVV10": 43.2, "r²SCAN": 42.4, "PBEsol": 38.3, "LDA": 39.6, "HSE06": 46.2, "methods_agree_on_the_sign": "yes"}}, "lowest_of_these": {"r²SCAN+rVV10": "rock salt", "r²SCAN": "wurtzite", "PBEsol": "wurtzite", "LDA": "wurtzite", "HSE06": "wurtzite"}, "changes": {"from": "ZnO with Mg on 33.3% of the cation sites, stress-free", "the layered hexagonal (held flat) phase's energy over the wurtzite phase's, in meV per formula unit": {"r²SCAN+rVV10": -23.9, "r²SCAN": -25.4, "PBEsol": -25.6, "LDA": -24.8, "HSE06": -28.5, "methods_agree_on_the_sign": "yes"}, "the rock salt phase's energy over the wurtzite phase's, in meV per formula unit": {"r²SCAN+rVV10": -32.9, "r²SCAN": -34.6, "PBEsol": -35.0, "LDA": -36.8, "HSE06": -37.5, "methods_agree_on_the_sign": "yes"}, "the zinc blende phase's energy over the wurtzite phase's, in meV per formula unit": {"r²SCAN+rVV10": 14.8, "r²SCAN": 13.6, "PBEsol": 13.7, "LDA": 15.8, "HSE06": 12.6, "methods_agree_on_the_sign": "yes"}, "the wurtzite phase's gap, in eV": {"r²SCAN+rVV10": -0.16, "r²SCAN": -0.2, "PBEsol": -0.18, "LDA": -0.17, "HSE06": -0.21, "methods_agree_on_the_sign": "yes"}, "the wurtzite phase's last filled and first empty levels, in eV": {"HSE06": [0.29, 0.08]}}, "phases": {"wurtzite": {"search": "PET-MAD relaxed 91 starts, of which 91 kept this phase, and r²SCAN+rVV10 refined 6.", "r²SCAN+rVV10": {"a_A": 3.267, "c_A": 5.078, "c_over_a": 1.554, "mean_u": 0.3987, "least_and_most_buckling_of_a_column_A": [0.03, 0.57], "volume_per_cation_site_A3": 23.47, "by_element": {"Zn": {"coordination": 4.0, "bond_A": 1.971, "bader_charge_e": 1.28}, "Mg": {"coordination": 4.0, "bond_A": 1.964, "bader_charge_e": 1.74}, "Zr": {"coordination": 4.7, "bond_A": 2.036, "bader_charge_e": 2.58}, "O": {"coordination": 3.9, "bond_A": 1.97, "bader_charge_e": -1.43}}}, "r²SCAN": {"a_A": 3.272, "c_A": 5.11}, "PBEsol": {"a_A": 3.27, "c_A": 5.11}, "LDA": {"a_A": 3.231, "c_A": 5.045}, "gap_eV": {"r²SCAN+rVV10": 1.87, "r²SCAN": 1.87, "PBEsol": 1.3, "LDA": 1.42, "HSE06": 3.13}, "lowest_sites_found": [{"what": "cation vacancy", "bonded_sites": ["O", "O", "O", "O"], "nearest_dopant_A": 5.1}]}, "layered hexagonal (held flat)": {"r²SCAN+rVV10": {"a_A": 3.437, "c_A": 4.38, "c_over_a": 1.274, "mean_u": 0.5, "least_and_most_buckling_of_a_column_A": [0.0, 0.0], "volume_per_cation_site_A3": 22.4, "by_element": {"Zn": {"coordination": 4.5, "bond_A": 2.029, "bader_charge_e": 1.3}, "Mg": {"coordination": 4.6, "bond_A": 2.02, "bader_charge_e": 1.74}, "Zr": {"coordination": 4.9, "bond_A": 2.021, "bader_charge_e": 2.56}, "O": {"coordination": 4.5, "bond_A": 2.027, "bader_charge_e": -1.45}}}, "r²SCAN": {"a_A": 3.444, "c_A": 4.397}, "PBEsol": {"a_A": 3.441, "c_A": 4.407}, "LDA": {"a_A": 3.403, "c_A": 4.344}, "gap_eV": {"r²SCAN+rVV10": 2.02, "r²SCAN": 2.07, "PBEsol": 1.49, "LDA": 1.6, "HSE06": 3.28}, "last_filled_and_first_empty_levels'_shifts_from_the_wurtzite_phase_eV": {"HSE06": [-0.05, 0.09]}}, "rock salt": {"search": "PET-MAD relaxed 91 starts, of which 91 kept this phase, and r²SCAN+rVV10 refined 13.", "r²SCAN+rVV10": {"a_A": 4.244, "volume_per_cation_site_A3": 19.11, "by_element": {"Zn": {"coordination": 5.9, "bond_A": 2.124, "bader_charge_e": 1.32}, "Mg": {"coordination": 5.9, "bond_A": 2.102, "bader_charge_e": 1.75}, "Zr": {"coordination": 5.9, "bond_A": 2.096, "bader_charge_e": 2.61}, "O": {"coordination": 5.8, "bond_A": 2.116, "bader_charge_e": -1.47}}}, "r²SCAN": {"a_A": 4.256}, "PBEsol": {"a_A": 4.257}, "LDA": {"a_A": 4.205}, "gap_eV": {"r²SCAN+rVV10": 2.43, "r²SCAN": 2.42, "PBEsol": 1.7, "LDA": 1.93, "HSE06": 3.62}, "last_filled_and_first_empty_levels'_shifts_from_the_wurtzite_phase_eV": {"HSE06": [0.09, 0.58]}, "lowest_sites_found": [{"what": "cation vacancy", "bonded_sites": ["O", "O", "O", "O", "O", "O"], "nearest_dopant_A": 3.0}]}, "zinc blende": {"search": "PET-MAD relaxed 91 starts, of which 91 kept this phase, and r²SCAN+rVV10 refined 8.", "r²SCAN+rVV10": {"a_A": 4.555, "volume_per_cation_site_A3": 23.62, "by_element": {"Zn": {"coordination": 4.0, "bond_A": 1.97, "bader_charge_e": 1.27}, "Mg": {"coordination": 4.0, "bond_A": 1.956, "bader_charge_e": 1.73}, "Zr": {"coordination": 3.9, "bond_A": 1.972, "bader_charge_e": 2.5}, "O": {"coordination": 3.9, "bond_A": 1.966, "bader_charge_e": -1.42}}}, "r²SCAN": {"a_A": 4.567}, "PBEsol": {"a_A": 4.566}, "LDA": {"a_A": 4.51}, "gap_eV": {"r²SCAN+rVV10": 1.66, "r²SCAN": 1.68, "PBEsol": 1.12, "LDA": 1.25, "HSE06": 2.82}, "last_filled_and_first_empty_levels'_shifts_from_the_wurtzite_phase_eV": {"HSE06": [0.16, -0.16]}, "lowest_sites_found": [{"what": "cation vacancy", "bonded_sites": ["O", "O", "O", "O"], "nearest_dopant_A": 3.2}]}}, "r²SCAN+rVV10_structure_of_the_wurtzite_phase": {"cell_A": [[9.8, 0.0, 0.0], [0.0, 11.316, 0.0], [0.0, 0.0, 10.156]], "fractional_positions": {"Zn": "0.0003 0.9993 0.0004; 0.1702 0.2461 0.0003; 0.9999 0.1648 0.2502; 0.9986 0.0013 0.5010; 0.1653 0.2522 0.5036; 0.9998 0.1718 0.7524; 0.1721 0.4162 0.7524; 0.1684 0.9225 0.2598; 0.9999 0.4997 0.5165; 0.1684 0.9267 0.7441; 0.3352 0.1673 0.2551; 0.5022 0.4175 0.2530; 0.5020 0.2499 0.5044; 0.3356 0.5025 0.0060; 0.4920 0.7493 0.0003; 0.5005 0.9169 0.2514; 0.5028 0.7499 0.5032; 0.5004 0.9143 0.7531; 0.8306 0.2473 0.0006; 0.6648 0.1661 0.2533; 0.6674 0.9981 0.5053; 0.8337 0.2511 0.5031; 0.6664 0.1678 0.7528; 0.8337 0.4186 0.7516; 0.6632 0.4992 0.0027; 0.8284 0.9236 0.2549; 0.6698 0.5006 0.5025; 0.8343 0.7467 0.5168; 0.6720 0.6660 0.7519; 0.8360 0.9188 0.7500", "Mg": "0.1698 0.4104 0.2510; 0.0004 0.4958 0.9834; 0.1533 0.7459 0.9194; 0.1595 0.7482 0.5209; 0.3290 0.9971 0.0024; 0.4982 0.2505 0.0026; 0.3348 0.9995 0.5015; 0.3357 0.1666 0.7523; 0.5023 0.4166 0.7530; 0.3384 0.6695 0.2610; 0.3332 0.4974 0.5008; 0.3426 0.6620 0.7441; 0.6652 0.0004 0.9981; 0.8311 0.4110 0.2516; 0.8291 0.7524 0.9825; 0.6615 0.6684 0.2508", "Zr": "0.0019 0.6696 0.2218", "O": "0.9997 0.9970 0.1976; 0.1676 0.2465 0.1961; 0.9999 0.1675 0.4449; 0.1651 0.4180 0.4436; 0.9991 0.0061 0.6948; 0.1700 0.2481 0.6975; 0.9997 0.1674 0.9478; 0.1713 0.4145 0.9510; 0.0011 0.4927 0.1924; 0.1741 0.7542 0.2115; 0.9988 0.6654 0.4312; 0.1663 0.9141 0.4546; 0.0035 0.4911 0.7057; 0.1789 0.7560 0.7154; 0.0005 0.6672 0.0055; 0.1639 0.9177 0.9424; 0.3332 0.0010 0.1975; 0.4998 0.2517 0.1961; 0.3336 0.1670 0.4493; 0.5019 0.4167 0.4476; 0.3392 0.0033 0.6938; 0.5002 0.2514 0.6992; 0.3359 0.1633 0.9458; 0.4984 0.4158 0.9469; 0.3323 0.5033 0.2036; 0.4983 0.7506 0.1968; 0.3295 0.6671 0.4560; 0.5007 0.9165 0.4457; 0.3382 0.4965 0.6928; 0.5053 0.7494 0.6962; 0.3302 0.6640 0.9395; 0.4976 0.9166 0.9485; 0.6643 0.0013 0.1925; 0.8326 0.2470 0.1965; 0.6675 0.1653 0.4474; 0.8361 0.4176 0.4443; 0.6657 0.0016 0.6992; 0.8315 0.2504 0.6968; 0.6632 0.1667 0.9479; 0.8298 0.4151 0.9496; 0.6699 0.5018 0.1989; 0.8249 0.7553 0.1907; 0.6694 0.6670 0.4434; 0.8336 0.9134 0.4474; 0.6664 0.4997 0.6966; 0.8310 0.7545 0.7055; 0.6620 0.6657 0.9498; 0.8322 0.9198 0.9467"}}, "run_times": ["one phase's search with PET-MAD, and its r²SCAN+rVV10 relaxations in our DFT code, 6 runs (95 atoms): 258 to 670 s each on 8 vCPUs (AMD EPYC, AMD EPYC 9755, Intel Xeon).", "one route's r²SCAN+rVV10 relaxations and elastic bands in our DFT code, with starts and steps from PET-MAD (95 atoms): 693 s on 8 vCPUs (AMD EPYC 9755).", "r²SCAN+rVV10 single points in our DFT code, with a search for lower electronic states and Bader charges (95 atoms): 956 s on 8 vCPUs (AMD EPYC 9755).", "the phases, bands and saddle relaxed again in r²SCAN, in our DFT code, with steps from PET-MAD (95 atoms): 531 s on 8 vCPUs (AMD EPYC 9755).", "r²SCAN single points in our DFT code, with a search for lower electronic states (95 atoms): 400 s on 8 vCPUs (AMD EPYC 9755).", "the phases, bands and saddle relaxed again in PBEsol, in our DFT code, with steps from PET-MAD (95 atoms): 615 s on 8 vCPUs (AMD EPYC 9755).", "PBEsol single points in our DFT code, with a search for lower electronic states (95 atoms): 97 s on 8 vCPUs (AMD EPYC 9755).", "the phases, bands and saddle relaxed again in LDA, in our DFT code, with steps from PET-MAD (95 atoms): 600 s on 8 vCPUs (AMD EPYC 9755).", "LDA single points in our DFT code, with a search for lower electronic states (95 atoms): 95 s on 8 vCPUs (AMD EPYC 9755).", "HSE06 single points in our DFT code, with a search for lower electronic states (95 atoms): 42 s on one H100."]}